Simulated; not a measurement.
{"formula": "LaPr2N3", "space_group": "Immm", "property": "band gap", "method": {"name": "HSE06, without phonons or spin–orbit coupling", "program": "our DFT code", "known_error": "In our tests on six semiconductors with 4f electrons in the core, HSE06's gap was narrower than the measured one, mostly an edge of absorption, by 0.35 eV on average and by up to 0.6."}, "notes": ["Real 4f levels can lie within the gap, and absorb light below it.", "Coordinates of k are in the reciprocal axes of the conventional cell.", "The remaining notes are on the crystal's structure and ground state.", "Pr is calculated as trivalent, with its 4f electrons held in the core, so their moment and levels are left out. Its PAW file is pslibrary's, regenerated with an added f projector that was set by agreement with VASP."], "values": {"band_gap_eV": 0.67, "gap_type": "direct", "valence_top_at": "zone-boundary point k = (0.5, 0, 0.5)", "conduction_bottom_at": "zone-boundary point k = (0.5, 0, 0.5)", "least_direct_gap_eV": 0.67}, "structure": {"cell": {"a": 3.708, "b": 5.243, "c": 11.134}, "sites": [["La", "2a", 0, 0, 0], ["Pr", "4i", 0, 0, 0.3329], ["N", "2d", 0.5, 0, 0.5], ["N", "4j", 0.5, 0, 0.1683]], "relaxed_in": "r²SCAN", "starting_structure": "a calculated one from the Alexandria database"}, "ground_state": {"method": "r²SCAN", "program": "our DFT code", "energy_above_hull_meV_per_atom": 4, "band_gap_eV": 0.21, "magnetic_order_without_4f_moments": "none"}, "notes_on_the_results": {"notes": ["The conduction bands are as low at the zone-boundary point k = (0, 0, 1), to within 0.01 eV."]}, "run_times": {"this_property": ["Our DFT code, HSE06 single point with band energies, 2 runs (6 atoms, 135 k-points): 55 s (bands at 4 k-points) and 62 s (bands at 6 k-points) on 16 vCPUs."]}}